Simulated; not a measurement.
{"formula": "Na3Bi2NpS6", "space_group": "C2/m", "property": "relaxed structure and formation energy", "method": {"name": "r²SCAN", "program": "dft", "known_error": "On compounds of Pa to Cm in our tests, with or without rVV10, it missed over 50 measured formation enthalpies by 0.07 to 0.08 eV per atom and 147 volumes by 2.2% on average."}, "notes": ["A learned potential took the relaxation's first steps, and DFT finished it. No distortion of lower symmetry was looked for, except any that an order of spins or orbitals brings, so the crystal may be unstable against one.", "The values with spin–orbit coupling rest on a further run, with no atom moved and the spins started along c. All the others leave it out. With Pa to Cm we haven't tested the coupling's effect on the formation energy against measurement, and it can differ much between functionals and between programs.", "The hull is built from a list of measured and predicted phases of these elements, in the same method. Most of those were relaxed by a learned potential and then loosely by DFT, which in a few left the potential's cell as it was.", "In our tests the cohesive energies of Th to Cm missed by up to 1 eV per atom.", "Without spin–orbit coupling, which lowers free atoms of Tl, Pb, Bi and Po, the cohesive energy is too high.", "A label such as Na1 counts that element's sites, in the structure's order.", "The formation energy is relative to bcc Na, rhombohedral Bi, α-Np and orthorhombic S₈.", "Our list of phases has no other structure of this formula, so none was compared.", "A partly filled 5f shell has several states in r²SCAN, and a calculation can end in one that is up to 0.1 eV per atom above the lowest, with another gap and another ranking of the magnetic orders.", "The moments on neptunium are the spins alone, without the orbital moment, which opposes the spin and is usually as large or larger. The real moments on neptunium, and their order, may be quite different, or they may vanish.", "Neptunium has no stable isotope, so this crystal is radioactive.", "Its two gaps alone don't show whether spin–orbit coupling has inverted the bands.", "With spin–orbit coupling a gap in r²SCAN is usually too narrow, unless the bands are inverted, so it needn't be nearer the real one than the gap without.", "r²SCAN can choose the wrong magnetic order, or give one to a crystal that really has none."], "caution": "Some of these results are doubtful; see the notes after them.", "values": {"formation_energy_eV_per_atom": -1.23, "energy_above_hull_meV_per_atom": 2, "cohesive_energy_eV_per_atom": 3.72, "band_gap_eV": 1.23, "gap_is_direct": false, "least_direct_gap_eV": 1.24, "density_g_per_cm3": 5.29, "volume_Å3_per_atom": 23.99, "magnetic_order": "antiferromagnetic", "kind_of_order_is_decided_in_this_method": false, "net_moment_μB_per_formula_unit": 0.0, "formation_energy_with_spin_orbit_eV_per_atom": -1.153, "band_gap_with_spin_orbit_eV": 0.52, "dimensions_of_bonding": 3, "is_polar": false, "nearest_neighbours_Å": {"Np–S": 2.83, "Bi–S": 2.84, "Na–S": 2.91}, "neighbours": {"Na1": "6 S (4 at 2.93 and 2 at 2.94 Å) [NaS₆ octahedron]", "Na2": "6 S (2 at 2.91, 2 at 2.93 and 2 at 2.96 Å) [NaS₆ octahedron, angles 87 to 93°]", "Bi": "6 S at 2.84 Å [BiS₆ octahedron]", "Np": "6 S at 2.83 Å [NpS₆ octahedron]", "S1": "1 Np at 2.83 Å, 2 Bi at 2.84 Å and 3 Na (1 at 2.94 and 2 at 2.96 Å)", "S2": "1 Np at 2.83 Å, 2 Bi at 2.84 Å and 3 Na (1 at 2.91 and 2 at 2.93 Å)"}, "lowest_mixture_of_other_formulas": [{"formula": "NaBiS2", "space_group": "R-3m", "share_of_atoms": 0.6, "formation_energy_eV_per_atom": -0.878, "structure_is_from": "the Materials Project"}, {"formula": "Na2NpS3", "space_group": "C2/m", "share_of_atoms": 0.3, "formation_energy_eV_per_atom": -1.746, "structure_is_by_analogy": true}, {"formula": "Np2S3", "space_group": "Pnma", "share_of_atoms": 0.083, "formation_energy_eV_per_atom": -2.181, "structure_is_from": "the Materials Project"}, {"formula": "Bi", "share_of_atoms": 0.017}], "energy_above_that_mixture_meV_per_atom": 2}, "structure": {"cell": {"a": 7.035, "b": 12.183, "c": 7.113, "beta": 109.21}, "sites": [["Na", "2a", 0, 0, 0], ["Na", "4g", 0, 0.33, 0], ["Bi", "4h", 0, 0.1664, 0.5], ["Np", "2d", 0, 0.5, 0.5], ["S", "4i", 0.2469, 0, 0.7381], ["S", "8j", 0.2452, 0.3339, 0.7374]], "relaxed_in": "r²SCAN", "before_relaxation": {"source": "a calculated one from the Alexandria database", "space_group": "C2/m", "cell": {"a": 7.066, "b": 12.24, "c": 7.142, "beta": 109.24}, "sites": [["Na", "2a", 0, 0, 0], ["Na", "4g", 0, 0.3288, 0], ["Bi", "4h", 0, 0.166, 0.5], ["Np", "2d", 0, 0.5, 0.5], ["S", "4i", 0.2507, 0, 0.7347], ["S", "8j", 0.2417, 0.3363, 0.7342]]}}, "notes_on_the_results": {"notes": ["Through its 6 S, each Na shares edges with 6 Na, 4 Bi and 2 Np, and corners with 4 Bi and 2 Np. Through its 6 S, Bi shares edges with 6 Na, 3 Bi and 3 Np, and corners with 6 Na. Through its 6 S, Np shares edges with 6 Na and 6 Bi, and corners with 6 Na.", "Its gap is called direct or indirect in the zone of the magnetic cell, which is twice as large as the crystal's primitive cell and folds its bands. r²SCAN puts the filled 5f levels of neptunium too high and the empty ones too low, so the real gap may be much wider than r²SCAN's.", "Its orders lie further apart than couplings of spins could put them, mostly by their fillings of the 5f orbitals, so the order is in doubt."]}, "run_times": {"relaxation_and_ground_state": ["The learned potential PET-OMat, first guess at the structure, which DFT may not use (12 atoms): 6 s on 4 vCPUs (AMD EPYC).", "r²SCAN single point, 7 runs (spin-polarised): from 30 s (12 atoms, 42 k-points, light settings) to 66 s (24 atoms, 16 k-points, light settings) on 4 vCPUs (Intel Xeon), summing to 5.8 min.", "r²SCAN single point, 6 runs (spin-polarised): from 14 s (24 atoms, 18 k-points, light settings) to 2.8 min (24 atoms, 80 k-points) on 16 vCPUs, summing to 6.2 min.", "r²SCAN relaxation (12 atoms, 36 k-points, spin-polarised, 5 steps): 90 s on 16 vCPUs (Intel Xeon).", "r²SCAN single point with band energies, 3 runs (24 atoms, spin-polarised): from 58 s (18 k-points, bands at 13 k-points) to 12 min (80 k-points, bands at 93 k-points) on 16 vCPUs, summing to 19 min.", "r²SCAN+SOC single point with band energies, 2 runs (24 atoms, 18 k-points): 7.9 min (bands at 13 k-points) and 1.8 h (with a search for the band edges over many further k-points) on 16 vCPUs (Intel Xeon).", "Together these used 39 vCPU-hours."]}}